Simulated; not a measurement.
{"formula": "Au4GaSb", "space_group": "P-1", "property": "Bader charges", "method": {"name": "r²SCAN, with Bader's analysis of the density", "program": "our DFT code", "known_error": "In our tests on over 100 crystals, our DFT code's and VASP's mean charges of an element differed by 0.01 e in the median, and by about 0.3 e at most, in perchlorates, where our DFT code's match a calculation with all the electrons."}, "notes": ["A Bader charge is not an oxidation state: in a salt it's usually smaller, and in an alloy it also counts how the atoms share the space.", "Our own script averages the atoms' charges, and gives any maximum of the density on a bond between two like atoms of a non-metal or metalloid to those atoms.", "Electrons between the atoms, as in an electride, count as an atom's unless the density has a maximum there.", "The values leave out spin–orbit coupling."], "structure": {"cell": {"a": 4.054, "b": 4.236, "c": 7.433, "alpha": 103.91, "beta": 90.81, "gamma": 105.52}, "sites": [["Au", "2i", 0.2847, 0.4737, 0.8496], ["Au", "2i", 0.3531, 0.024, 0.316], ["Ga", "1a", 0, 0, 0], ["Sb", "1g", 0, 0.5, 0.5]], "relaxed_in": "r²SCAN", "starting_structure": "a calculated one from the Alexandria database"}, "values": {"mean_charges_e": {"Au": -0.35, "Ga": 0.74, "Sb": 0.65}, "mean_basin_volumes_Å3": {"Au": 21.2, "Ga": 13.5, "Sb": 20.5}}, "ground_state": {"method": "r²SCAN", "program": "our DFT code", "energy_above_hull_meV_per_atom": 81, "magnetic_order": "none"}, "run_times": {"this_property": ["Our DFT code, r²SCAN single point with Bader charges (6 atoms, 840 k-points): 31 s on 16 vCPUs (Intel Xeon)."]}}